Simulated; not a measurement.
{"title": "Selective deposition: binding and first reactions of AcOH [acetic acid] on TiN(111), with a full layer of O in the places of the next N, and H on one O in three", "notation": "A star marks what is bound to the surface. OAc is acetato.", "series": [{"series": "Selective deposition: AcOH [acetic acid] on each surface", "what_changes": "the surface"}, {"series": "Selective deposition: each inhibitor on TiN(111), with a full layer of O in the places of the next N, and H on one O in three", "what_changes": "the inhibitor"}], "method": {"slab": "The slab was cut from the bulk crystal, with 7 atomic layers, of which 4 are Ti. The lowest 3 are held at the bulk's places. A held layer of O covers its back. For this record DFT relaxed all but the 48 held atoms of the slab's 112 (Ti₄₈N₃₆H₄O₂₄), in a periodic cell of 10.35 by 10.35 Å at 120° (0.93 nm²) that is 30 Å high.", "dft": "Plane-wave PAW DFT, with a cutoff of 540 eV (around which the plane waves fade out), a 3×3 mesh of k-points shifted from Γ by 0.5 and 0.5 of a step, Gaussian smearing of 0.2 eV and a dipole correction. Each gas is one molecule in a box, at the same cutoff. Structures were converged on r²SCAN+rVV10's own forces, to 0.03 eV/Å unless a doubt says otherwise, by our optimiser, in which a learned potential only chooses the next point. Each energy is then a single point with a search for lower electronic states, magnetic ones included. The values in optB88-vdW, rev-vdW-DF2 and RPBE are such single points on r²SCAN+rVV10's structures, and not those methods' own minima or saddles. RPBE has no dispersion term, so can put a state that dispersion binds, as it does a large adsorbed molecule, far too high.", "search_for_poses": "Poses of the whole molecule were proposed by the learned potential PET-MAD-S 1.6.0 and another learned potential, from 240 starts and by brief heating. DFT relaxed 6 of the lowest. The bound state is the lowest that stayed whole, of those and of the reactions' own starts, and a lower one may exist.", "search_for_reactions": "The sorts of reaction were chosen by rule, from the molecule's groups and the face's sites. Each was searched with the potential PET-MAD (PET-MAD-S 1.6, learned from r²SCAN without spin), with D3(BJ) added, from many docked starts at a few sites of each kind and from the lowest poses, by climbing from half-made bonds and by driving them. DFT followed the likeliest paths of the likeliest sorts, going by their tops and by how firmly their products are held. A product is its own path's, and a lower one may lie at another site. A saddle has a negative curvature in DFT, and was followed down on both sides. No barrier was searched for between the gas, the bound state and a path's own start. A lower path, or another reaction altogether, may exist.", "warnings": "The optimiser's points go through the program's interface for dynamics, which can warn of a trajectory's energy whenever the search jumps to an unrelated structure. A real change of electronic state at a given structure shows against its single point, and is then listed as a doubt.", "states": "All of these are r²SCAN+rVV10's, unless a key names another method. An atom's number is its place in the cell, and a bonded neighbour is any atom within about 1.3 times the sum of the covalent radii, which at a saddle can be a mere contact. Energies count from the surface before the step, with any arriving gas far away. An imaginary wavenumber is from DFT's curvature along a direction that the optimiser's model gave, so its size is a lower limit. Where a molecule has no bound empty level, its LUMO is a state of its box. The dipole is the whole cell's, and is positive where its positive end is on top. Lists of vibrations hold the other atoms still, and so can give a smaller imaginary one. Positions are those of the molecule and the atoms that hold it, with the vacuum along +z."}, "known_errors": ["This method's transition states missed our check against measurements: r²SCAN+rVV10 put 18 of 19, mostly of small molecules on silicon and metals, lower against the gas than experiments do, and was off by 0.38 eV on average (76% of their mean size, or 3.7 decades in a rate at 250 °C), and rev-vdW-DF2 by 0.30 eV (59%). A second check judged r²SCAN+rVV10's mean errors by pass marks that we fixed beforehand. Its measurements are mostly of small molecules, and its desorptions mostly of weakly bound ones, near 200 K. The 55 free-energy barriers to desorption from metals were 22% off, mostly too high, which passes, but is no better than guessing one value for all (rev-vdW-DF2 was 30% off, mostly too low, and misses). Without Au and Ag r²SCAN+rVV10's error is 32%, which would miss. The 31 on bare oxides and graphite were 18% off, which passes (rev-vdW-DF2 was 29% off, and misses). The 20 prefactors of desorption were 1.5 decades off, mostly too high, which only just passes, but is no better than guessing one value for all. The 16 free-energy barriers to a first reaction on metals were 26% off, mostly too low, which misses (rev-vdW-DF2 was 26% off, mostly too low, and misses). The 14 free-energy barriers to a layer's decomposition on metals were 51% off, mostly too high, which misses, and is no better than guessing one value for all (rev-vdW-DF2 was 50% off, and misses). The worst was four times too high, in a perfect layer that left its fragments no free site, and 3 more layers gave no value. The 10 chances that a precursor reacts at a collision were 4.2 decades off, too high in 8, which misses, and is no better than guessing one value for all (rev-vdW-DF2 was 4.0 decades off, too high in 8, and misses). About half of those references are our estimates from the dose that saturates a face, whereas the calculation is for its best site. The 12 chances that H₂ or CH₄ reacts at a collision with a metal were 1.6 decades off, too high in 12, which passes (rev-vdW-DF2 was 1.0 decades off, too high in 10, and passes). The 43 full layers' densities were 27% off, which misses. On metals the outcome was right for 42 of 43 molecules that react on heating, and 18 of 27 that leave whole, which misses. Another 5 of its slowest cases hadn't ended. No rate was checked for a precursor of Mo, Ru or Hf, on a native oxide, or for any precursor on a layer.", "In r²SCAN+rVV10, 39 bound states moved by 0.02 eV on average (1% of the binding), and by 0.2 eV at most. The tops of 34 fastest reactions moved by 0.11 eV (11% of the barrier): four were lower by 0.1 to 0.5 eV, and three were higher, the worst by 0.8 and 1.2 eV. Once a slower reaction's top fell by 0.5 eV, which made it the fastest. Both searches share their potentials and their rules for sites, so they can miss the same path.", "Outside the rates, energies are electronic ones, extrapolated to no smearing, with no zero-point, thermal or entropy terms and no spin–orbit coupling. They hold for this slab and coverage, and the slab's size wasn't varied for this case.", "The face is one ideal slab, without steps, defects or impurities other than any that its description names, and it carries one such molecule in each cell.", "These are calculated steps on ideal slabs, and no forecast of whether or where a film grows, even where the methods agree. A rule that we built on such steps called 22 of 50 published cases of selective deposition rightly (44%), where always saying “no selectivity” gets 25.", "Our oxidised TiN ends in a closed, ordered layer, in which each O is bonded to three Ti, with no terminal OH or open Ti. In r²SCAN+rVV10 at 250 °C, eight inhibitors reacted 3 to 26 decades more slowly on it than on our amorphous TiO₂, so a real, disordered oxide on TiN may be far more reactive."], "doubts": ["The full, ordered layer is an idealised ending."], "binding": {"value": {"quantity": "adsorption energy, which is negative where it binds. With its sign turned it's the barrier to desorption, if none lies in the way of adsorption", "eV": {"r²SCAN+rVV10": -0.96, "optB88-vdW": -0.97, "rev-vdW-DF2": -0.89, "RPBE": -0.29}, "agreement": "The slab's 3 methods with dispersion agree on the sign, and span 0.08 eV, or 8% of r²SCAN+rVV10's value. RPBE, without dispersion, has the same sign as r²SCAN+rVV10."}, "relaxed_poses_above_the_lowest_in_r²SCAN+rVV10_eV": "0.00, 0.00, 0.00, 0.00, 0.35, 0.35. These are the relaxations' own energies, before any search for a lower magnetic state.", "held_by": "1 hydrogen bond between its H and the face's O and 2 hydrogen bonds between its O and the face's H", "shortest_distances_Å": {"its H to the face's O": 1.59, "its O to the face's H": 1.67}, "its_most_stretched_bond": "O–H, by 4%", "states": {"the surface alone": {"bonded_neighbours_Å": {"H86": "O85 0.96", "O99": "Ti83 1.97, Ti73 1.97, Ti74 1.97"}, "bader_charges_e": {"H86": 0.61, "O99": -1.23}, "work_function_eV": 3.53, "dipole_e_Å": 1.23}, "the free molecule": {"bonded_neighbours_Å": {"O115": "C114 1.20", "H120": "O116 0.97"}, "bader_charges_e": {"O115": -1.23, "H120": 0.59}, "homo_lumo_gap_eV": {"r²SCAN+rVV10": 6.05}}, "the bound molecule": {"bonded_neighbours_Å": {"H86": "O85 0.99", "O99": "Ti74 1.99, Ti83 2.01, Ti73 2.02", "O115": "C114 1.22", "H120": "O116 1.01"}, "bader_charges_e": {"H86": 0.67, "O99": -1.28, "O115": -1.25, "H120": 0.65, "sum over the atoms from the gas": -0.01}, "work_function_eV": 3.55, "dipole_e_Å": 1.22}}, "vibrations": {"method": "r²SCAN+rVV10, harmonic, with imaginary wavenumbers written as negative", "moving_atoms": "C2H5O3", "zero_point_energy_less_the_reactants_eV": 0.02, "wavenumbers_per_cm": [3166, 3118, 3110, 3038, 2868, 1726, 1471, 1464, 1446, 1373, 1290, 1053, 1028, 982, 905, 895, 878, 629, 588, 497, 464, 409, 402, 176, 153, 106, 100, 72, 55, 21]}, "positions_Å": "Ti73 5.98 7.46 14.21; Ti74 6.08 10.39 14.24; Ti83 3.48 9.02 14.23; O85 7.74 7.47 15.36; H86 7.50 7.44 16.32; O99 5.18 8.95 15.29; C113 5.00 6.17 19.10; C114 5.53 7.13 18.09; O115 6.70 7.18 17.77; O116 4.58 7.91 17.57; H117 5.81 5.69 19.63; H118 4.40 5.42 18.58; H119 4.33 6.68 19.80; H120 4.94 8.41 16.77"}, "reactions": [{"sort": "condensation of its O–H with the face's O–H group", "equation": "OH* + AcOH → OAc* + H₂O", "reacting_bonds": {"where_the_path's_search_began": "in place of an OH bonded to three Ti, with the molecule's hydrogen going straight to the OH", "bonds_to_form": ["H120–O93", "Ti83–O116"], "bonds_to_break": ["O116–H120"], "bonds_free_to_break_or_stay": ["Ti79–O93", "Ti82–O93", "Ti83–O93"]}, "outcome": "One saddle was found on the path.", "doubts": ["Some of these results are doubtful; see the notes after them."], "values": [{"quantity": "barrier, from the bound molecule to the highest saddle", "eV": {"r²SCAN+rVV10": 2.55, "optB88-vdW": 2.54, "rev-vdW-DF2": 2.56, "RPBE": 2.72}, "agreement": "The slab's 3 methods with dispersion span 0.02 eV, or 1% of r²SCAN+rVV10's value."}, {"quantity": "energy of the highest saddle, from the reactants apart", "eV": {"r²SCAN+rVV10": 1.58, "optB88-vdW": 1.57, "rev-vdW-DF2": 1.68, "RPBE": 2.43}, "agreement": "The slab's 3 methods with dispersion agree on the sign, and span 0.11 eV, or 7% of r²SCAN+rVV10's value. RPBE, without dispersion, has the same sign as r²SCAN+rVV10."}, {"quantity": "reaction energy with all the products on the surface, from the reactants apart", "eV": {"r²SCAN+rVV10": -0.63, "optB88-vdW": -0.67, "rev-vdW-DF2": -0.55, "RPBE": 0.25}, "agreement": "The slab's 3 methods with dispersion agree on the sign, and span 0.12 eV, or 19% of r²SCAN+rVV10's value. RPBE, without dispersion, has the opposite sign to r²SCAN+rVV10."}, {"quantity": "reaction energy with the by-product in the gas, from the reactants apart", "eV": {"r²SCAN+rVV10": 0.18, "optB88-vdW": 0.11, "rev-vdW-DF2": 0.19, "RPBE": 0.6}, "agreement": "The slab's 3 methods with dispersion agree on the sign, and span 0.08 eV, or 44% of r²SCAN+rVV10's value. RPBE, without dispersion, has the same sign as r²SCAN+rVV10."}, {"quantity": "desorption energy of the by-product, which includes the surface's relaxation afterwards, with no barrier searched for", "eV": {"r²SCAN+rVV10": 0.81, "optB88-vdW": 0.77, "rev-vdW-DF2": 0.74, "RPBE": 0.35}, "agreement": "The slab's 3 methods with dispersion agree on the sign, and span 0.07 eV, or 9% of r²SCAN+rVV10's value. RPBE, without dispersion, has the same sign as r²SCAN+rVV10."}], "states": [{"state": "the path's start", "is": "a minimum", "energy_eV": -0.55, "lengths_Å": {"H120–O93": 3.77, "Ti83–O116": 4.0, "O116–H120": 0.99, "Ti79–O93": 2.13, "Ti82–O93": 2.13, "Ti83–O93": 2.13}, "bonded_neighbours_Å": {"Ti79": "O90 1.97, O91 1.97, O93 2.13, N64 2.04, N67 2.12, N66 2.12", "Ti82": "O92 1.97, O98 1.97, O93 2.13, N69 2.04, N70 2.12, N66 2.12", "Ti83": "O95 1.97, O99 2.00, O93 2.13, N71 2.04, N70 2.11, N67 2.12", "O93": "H94 0.96, Ti79 2.13, Ti82 2.13, Ti83 2.13", "O116": "H120 0.99, C114 1.36", "H120": "O116 0.99"}, "bader_charges_e": {"Ti79": 2.0, "Ti82": 1.99, "Ti83": 1.98, "O93": -1.31, "O116": -1.2, "H120": 0.63, "sum over the atoms from the gas": -0.01}, "work_function_eV": 4.53, "dipole_e_Å": 0.72}, {"state": "the saddle", "is": "a saddle", "energy_eV": 1.58, "lengths_Å": {"H120–O93": 1.0, "Ti83–O116": 2.06, "O116–H120": 1.47, "Ti79–O93": 3.55, "Ti82–O93": 2.21, "Ti83–O93": 3.6}, "angles_deg": {"O116–H120–O93": 155, "Ti79–O93–H120": 59, "Ti82–O93–H120": 104, "Ti83–O93–H120": 48, "H120–O116–Ti83": 117, "O93–Ti83–O116": 40}, "imaginary_wavenumber_per_cm": 60, "bonded_neighbours_Å": {"Ti79": "O91 1.96, O90 1.97, N64 2.06, N67 2.12, N66 2.15", "Ti82": "O98 1.97, O92 2.00, O93 2.21, N69 2.12, N66 2.18, N70 2.19", "Ti83": "O99 1.96, O95 2.00, O116 2.06, N67 2.15, N70 2.18, N71 2.18", "O93": "H94 0.96, H120 1.00, Ti82 2.21", "O116": "C114 1.35, Ti83 2.06", "H120": "O93 1.00"}, "bader_charges_e": {"Ti79": 1.86, "Ti82": 1.85, "Ti83": 1.92, "O93": -1.22, "O116": -1.26, "H120": 0.65}, "work_function_eV": 3.96, "dipole_e_Å": 1.0}, {"state": "the path's end", "is": "a minimum", "energy_eV": -0.63, "lengths_Å": {"H120–O93": 0.96, "Ti83–O116": 2.19, "O116–H120": 4.25, "Ti79–O93": 6.02, "Ti82–O93": 3.98, "Ti83–O93": 6.23}, "bonded_neighbours_Å": {"Ti79": "O91 1.97, O90 1.97, O116 2.19, N64 2.03, N67 2.12, N66 2.12", "Ti82": "O98 1.97, O92 1.98, O116 2.18, N69 2.04, N66 2.12, N70 2.12", "Ti83": "O99 1.97, O95 1.97, O116 2.19, N71 2.03, N67 2.12, N70 2.12", "O93": "H120 0.96, H94 0.97", "O116": "C114 1.39, Ti82 2.18, Ti79 2.19, Ti83 2.19", "H120": "O93 0.96"}, "bader_charges_e": {"Ti79": 1.97, "Ti82": 1.98, "Ti83": 1.97, "O93": -1.18, "O116": -1.3, "H120": 0.6}, "work_function_eV": 3.9, "dipole_e_Å": 1.04, "other_bonds_since_the_reactants": "Ti79–O116 and Ti82–O116 formed"}, {"state": "the surface after the step", "is": "a minimum", "lengths_Å": {"Ti83–O116": 2.18}, "bonded_neighbours_Å": {"Ti79": "O90 1.97, O91 1.97, O116 2.18, N64 2.03, N67 2.12, N66 2.12", "Ti82": "O98 1.96, O92 1.97, O116 2.17, N69 2.05, N70 2.13, N66 2.13", "Ti83": "O99 1.97, O95 1.97, O116 2.18, N71 2.03, N67 2.12, N70 2.12", "O116": "C114 1.40, Ti82 2.17, Ti83 2.18, Ti79 2.18"}, "bader_charges_e": {"Ti79": 1.97, "Ti82": 1.99, "Ti83": 1.97, "O116": -1.29}, "work_function_eV": 3.88, "dipole_e_Å": 1.05, "other_bonds_since_the_reactants": "Ti79–O116 and Ti82–O116 formed"}, {"state": "the leaving gas", "is": "a molecule of H₂O", "lengths_Å": {"H120–O93": 0.96}, "bonded_neighbours_Å": {"O93": "H94 0.96, H120 0.96", "H120": "O93 0.96"}, "bader_charges_e": {"O93": -1.13, "H120": 0.57}, "homo_lumo_gap_eV": {"r²SCAN+rVV10": 7.22}}], "vibrations_at_its_top": {"method": "r²SCAN+rVV10, harmonic, with imaginary wavenumbers written as negative", "moving_atoms": "C2H5O4", "zero_point_energy_less_the_reactants_eV": 0.02, "wavenumbers_per_cm": [3789, 3151, 3090, 3028, 3024, 1742, 1530, 1464, 1459, 1372, 1206, 1059, 1011, 930, 878, 698, 651, 604, 578, 490, 481, 468, 415, 393, 282, 237, 189, 159, 147, 127, 86, 59, -38]}, "positions_Å": {"the saddle": "N64 -0.84 7.47 13.07; N66 1.75 5.98 13.11; N67 1.75 8.95 13.10; N69 4.30 4.49 13.07; N70 4.27 7.46 13.13; N71 4.30 10.44 13.06; Ti79 0.80 7.49 14.31; Ti82 3.48 5.89 14.43; Ti83 3.43 8.98 14.43; O90 0.01 5.98 15.29; O91 -0.04 8.99 15.25; O92 2.52 4.32 15.22; O93 3.14 6.14 16.61; H94 2.42 5.53 16.80; O95 2.53 10.61 15.17; O98 5.27 5.95 15.23; O99 5.20 8.97 15.25; C113 1.42 8.98 18.23; C114 2.61 9.20 17.34; O115 3.52 9.96 17.61; O116 2.58 8.45 16.23; H117 0.51 9.20 17.66; H118 1.49 9.59 19.13; H119 1.35 7.92 18.51; H120 2.82 7.08 16.69", "the surface after the step": "N64 -0.87 7.47 13.07; N66 1.73 5.98 13.07; N67 1.73 8.95 13.07; N69 4.32 4.47 13.07; N70 4.29 7.46 13.07; N71 4.31 10.46 13.07; Ti79 0.78 7.47 14.25; Ti82 3.49 5.90 14.27; Ti83 3.49 9.03 14.25; O90 0.00 5.97 15.27; O91 -0.01 8.96 15.26; O92 2.58 4.46 15.25; O95 2.59 10.46 15.26; O98 5.19 5.97 15.25; O99 5.17 8.96 15.27; C113 2.01 8.46 17.62; C114 2.66 7.35 16.87; O115 3.22 6.41 17.36; O116 2.59 7.47 15.48; H117 2.45 9.41 17.32; H118 2.12 8.29 18.68; H119 0.95 8.52 17.33"}, "notes_on_the_results": {"doubts": ["Another proposed path, which might be lower, came to nothing in DFT. The path has a hump, at which no saddle was found.", "At the saddle none of the step's own bonds is clearly forming or breaking: each is either well beyond a bond's length or little changed by the unstable mode, in which O115 moves most. So it's either a very loose saddle or that of another motion on the way, such as a group's turning. Values that rest on it are this path's, and a better path may lie lower."]}}], "rates": {"about": "Rates are by transition-state theory, from each named method's energies on r²SCAN+rVV10's structures, with a value for each temperature. The spread is the range of the methods' logarithms. rev-vdW-DF2 and optB88-vdW are close kin, so their agreement shows little. Gases are ideal, with their translation, rigid rotation, symmetry number and spin. Calculated vibrations are r²SCAN+rVV10's harmonic ones, of the whole molecule and of the surface's light atoms that it engages. A small imaginary one counts as real, and any under 50 cm⁻¹ is raised to that. Every site is taken to cover 0.2 nm², to match the calculated one, to ignore its neighbours and to trap each molecule that strikes it while it's empty. Desorption follows from that by detailed balance. “At once” marks a constant over kT/h, about 10¹³ s⁻¹, where this theory fails and no spread is given. A reaction's rate is how fast an unreacted site is converted for good, if that were its only reaction. A product can fall back until its by-product leaves, or until a further step uses it up, which is assumed to take a second. Only the time that a site spends unreacted is counted, so a rate can exceed that step's. The rate includes the wait for a molecule, so it can't exceed the collisions, and methods that all reach that limit may still differ on the barrier. Tunnelling, other conformers and a weakly bound molecule's free gliding are left out, so the spread isn't the whole error. These are single steps on an ideal face, and not rates of growth.", "celsius": [150, 250, 350, 450], "gas_pressure_Pa": 10, "log10_collisions_with_a_site_per_second": [4.5, 4.5, 4.4, 4.4], "the_whole_molecule": {"vibrations": "calculated", "entropy_of_adsorption_J_per_mol_K_at_250_C_and_1_bar": -171, "desorption": {"log10_prefactor_per_second_at_250_C": 17.2, "arrhenius_activation_energy_eV_at_250_C": {"r²SCAN+rVV10": 0.9, "rev-vdW-DF2": 0.82, "optB88-vdW": 0.9}, "log10_rate_constant_per_second": {"r²SCAN+rVV10": [6.5, 8.6, 10.0, 10.9], "rev-vdW-DF2": [7.5, 9.4, 10.6, 11.5], "optB88-vdW": [6.4, 8.5, 9.9, 10.9], "spread": [1.1, 0.9, 0.7, 0.6]}}, "log10_share_of_sites_taken_if_it_did_not_react": {"r²SCAN+rVV10": [-2.0, -4.1, -5.5, -6.5], "rev-vdW-DF2": [-3.0, -4.9, -6.2, -7.1], "optB88-vdW": [-1.9, -4.0, -5.5, -6.5], "spread": [1.1, 0.9, 0.7, 0.6]}}, "reactions": [{"equation": "OH* + AcOH → OAc* + H₂O", "vibrations": "calculated", "over_its_transition_state_from_the_bound_molecule": {"log10_prefactor_per_second_at_250_C": 12.2, "arrhenius_activation_energy_eV_at_250_C": {"r²SCAN+rVV10": 2.57, "rev-vdW-DF2": 2.58, "optB88-vdW": 2.56}, "log10_rate_constant_per_second": {"r²SCAN+rVV10": [-18.4, -12.5, -8.6, -5.7], "rev-vdW-DF2": [-18.5, -12.6, -8.7, -5.8], "optB88-vdW": [-18.3, -12.5, -8.5, -5.6], "spread": [0.2, 0.1, 0.2, 0.2]}}, "log10_reverse_rate_constant_per_second": {"r²SCAN+rVV10": [-15.0, -10.0, -6.5, -4.0], "rev-vdW-DF2": [-15.1, -10.1, -6.6, -4.1], "optB88-vdW": [-15.2, -10.1, -6.7, -4.2], "spread": [0.2, 0.1, 0.2, 0.2]}, "desorption_of_its_by_product": {"log10_prefactor_per_second_at_250_C": 15.6, "arrhenius_activation_energy_eV_at_250_C": {"r²SCAN+rVV10": 0.72, "rev-vdW-DF2": 0.65, "optB88-vdW": 0.68}, "log10_rate_constant_per_second": {"r²SCAN+rVV10": [7.0, 8.6, 9.7, 10.5], "rev-vdW-DF2": [7.9, 9.3, 10.3, 11.0], "optB88-vdW": [7.5, 9.0, 10.1, 10.8], "spread": [0.9, 0.7, 0.6, 0.5]}}, "log10_chance_that_a_colliding_molecule_reacts_before_it_leaves": {"r²SCAN+rVV10": [-24.9, -21.1, -18.5, -16.6], "rev-vdW-DF2": [-26.0, -22.0, -19.3, -17.3], "optB88-vdW": [-24.7, -21.0, -18.4, -16.5], "spread": [1.3, 1.0, 0.9, 0.8]}, "log10_rate_per_site_per_second": {"r²SCAN+rVV10": [-20.4, -16.6, -14.1, -12.2], "rev-vdW-DF2": [-21.5, -17.5, -14.8, -12.9], "optB88-vdW": [-20.2, -16.5, -14.0, -12.1], "spread": [1.3, 1.0, 0.8, 0.8]}}]}, "run_times": ["placing of the adsorbate's starts, by geometry alone: 3 s on 4 vCPUs (AMD EPYC).", "relaxations with a learned potential, and not DFT, 2 runs (120 atoms): 2 to 41 s each on one shared H100.", "anneals by molecular dynamics, and relaxations with a learned potential, and not DFT, 2 runs (117 to 120 atoms): 35 to 50 s each on one shared H100.", "search for poses with the learned potential PET-MAD-S 1.6.0 and D3 (120 atoms): 939 s on 16 vCPUs (AMD EPYC).", "r²SCAN+rVV10 relaxation, with the learned potential PET-MAD choosing the steps, 10 runs (112 to 120 atoms): 151 to 466 s each on 16 vCPUs (AMD EPYC, Intel Xeon).", "r²SCAN+rVV10 single point, with a search for lower electronic states, 8 runs (112 to 120 atoms): 507 to 1,120 s each on 16 vCPUs (AMD EPYC).", "r²SCAN+rVV10 relaxation of a molecule in the DFT code, with the learned potential PET-MAD choosing the steps, 2 runs (3 to 8 atoms): 23 to 26 s each on 8 vCPUs (AMD EPYC).", "r²SCAN+rVV10 single point of a molecule in the DFT code, with a search for lower electronic states, 2 runs (3 to 8 atoms): 23 to 25 s each on 8 vCPUs (AMD EPYC).", "search for the step's paths with the learned potential PET-MAD and D3(BJ) (120 atoms): 8,249 s on 16 vCPUs (AMD EPYC).", "r²SCAN+rVV10 search for saddles and their ends in the DFT code, with the learned potential PET-MAD choosing the steps (120 atoms): 30,355 s on 16 vCPUs (AMD EPYC).", "rev-vdW-DF2 single point of a molecule in the DFT code, with a search for lower electronic states, 2 runs (3 to 8 atoms): 14 to 15 s each on 8 vCPUs (AMD EPYC).", "optB88-vdW single point of a molecule in the DFT code, with a search for lower electronic states, 2 runs (3 to 8 atoms): 12 to 15 s each on 8 vCPUs (AMD EPYC).", "RPBE single point of a molecule in the DFT code, with a search for lower electronic states, 2 runs (3 to 8 atoms): 7 to 10 s each on 8 vCPUs (AMD EPYC).", "rev-vdW-DF2 single point, with a search for lower electronic states, 2 runs (112 to 120 atoms): 263 to 495 s each on 16 vCPUs (AMD EPYC).", "optB88-vdW single point, with a search for lower electronic states, 2 runs (112 to 120 atoms): 258 to 569 s each on 16 vCPUs (AMD EPYC).", "RPBE single point, with a search for lower electronic states, 2 runs (112 to 120 atoms): 255 to 490 s each on 16 vCPUs (AMD EPYC).", "rev-vdW-DF2 single points on 4 structures in the DFT code, with a search for lower electronic states (120 atoms): 2,527 s on 16 vCPUs (AMD EPYC).", "optB88-vdW single points on 4 structures in the DFT code, with a search for lower electronic states (120 atoms): 3,351 s on 16 vCPUs (Intel Xeon).", "RPBE single points on 4 structures in the DFT code, with a search for lower electronic states (120 atoms): 1,984 s on 16 vCPUs (AMD EPYC).", "r²SCAN+rVV10 force constants by finite differences in the DFT code, 8 runs (112 to 120 atoms): 779 to 7,453 s each on 16 vCPUs (AMD EPYC, Intel Xeon).", "r²SCAN+rVV10 force constants by finite differences in the DFT code, 2 runs (3 to 8 atoms): 62 to 162 s each on 8 vCPUs (AMD EPYC)."]}